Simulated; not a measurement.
{"formula": "WFePt6", "space_group": "C2/m", "property": "magnetocrystalline anisotropy and orbital moments", "method": {"name": "r²SCAN with spin–orbit coupling, in the projected form, by second variation, summed by tetrahedra", "program": "dft", "known_error": "On 20 ferromagnetic metals in our tests, given their measured structures and orders, it had the measured easy direction for 16 and the anisotropy constant within a factor of two for 10, but another order can reverse its sign. r²SCAN has no unique form for spins that can tilt. On 60 random magnets with small cells, in the DFT code but with smearing, older PAW data and coarser k-meshes, the spin–orbit part in its multicollinear form, which we trust less, differed from the projected form's by a median of 21%, and had the other sign for 6. In the projected form, second variation came within 10% of self-consistent runs for 56 of the 58 of those that had both."}, "notes": ["The anisotropy field is 2K/M, the magnetic hardness is √(K/μ₀M²), and the bound on the energy product is for a coercivity as large as that field.", "With so heavy an element, second variation can be a third off a self-consistent result.", "The anisotropy is for 0 K, and includes the dipolar energy. We haven't tested the orbital moments against measurements.", "An element's sites are numbered as they come in the structure.", "The remaining notes are on the crystal's structure and ground state.", "r²SCAN puts the magnetic metals Cr, Fe and Co too low in energy beside many of their compounds, so one that has been made can seem unstable, most of all where that element is among its competing phases.", "r²SCAN can give a metal moments that are too large, or that the real one lacks, and can choose the wrong order."], "structure": {"cell": {"a": 8.786, "b": 3.903, "c": 7.815, "beta": 116.56}, "sites": [["W", "2a", 0, 0, 0], ["Fe", "2c", 0, 0, 0.5], ["Pt", "4i", 0.2511, 0, 0.3762], ["Pt", "4i", 0.2487, 0, 0.8744], ["Pt", "4i", 0.4975, 0, 0.7543]], "relaxed_in": "r²SCAN", "starting_structure": "a calculated one from the Alexandria database"}, "values": {"anisotropy_constant_MJ_per_m3": 2.12, "anisotropy_energy_meV_per_magnetic_atom": 1.6, "easy_axis": "[3 0 −1]", "hard_axis": "[0.58 0 1]", "direction_is_clear_of_the_k_point_error": true, "anisotropy_field_T": 13, "magnetic_hardness_parameter": 3.97, "bound_on_the_energy_product_kJ_per_m3": 34, "spin_magnetisation_T": 0.41, "orbital_moments_μB": {"spins along [3 0 −1]": {"W": 0.024, "Fe": 0.11, "Pt1": 0.036, "Pt2": 0.022, "Pt3": 0.008}, "spins along b": {"W": 0.017, "Fe": 0.086, "Pt1": 0.045, "Pt2": 0.018, "Pt3": 0.013}}}, "ground_state": {"method": "r²SCAN", "program": "dft", "energy_above_hull_meV_per_atom": 24, "magnetic_order": "ferromagnetic"}, "notes_on_the_results": {"notes": ["Spin–orbit coupling is added to the collinear state by second variation. In r²SCAN the spin moments within atomic spheres are Fe 3.54, Pt1 0.22, Pt2 0.11, Pt3 0.06 μB.", "The easiest direction is [3 0 −1]. Spins along b cost 1.59 meV per magnetic atom more, and along [0.58 0 1], the hardest, 3.93. The barrier between the first two is K = 2.12 MJ/m³, to within about 0.07 from the k-points and how they are summed.", "In meV per magnetic atom, the energy along b less that along [3 0 −1] is made of +1.55 from spin–orbit coupling in second variation with smearing, +0.05 from removing the smearing and −0.01 from the dipolar fields between the atoms (without a sample's shape). Half the change in each element's spin–orbit energy is W −0.55, Fe +0.16, Pt +1.50. That splits what two elements cause together equally between them, and would add up to the first part if second order were exact.", "Orbital moments are means over a site's atoms, projected on orthogonalised (Löwdin) atomic orbitals, in second variation, and positive where parallel to the atom's spin.", "The dipolar part is summed over the spin density of the run without spin–orbit coupling. It leaves out each atom's field on itself, taking an atom to be all the points that lie nearest to it.", "In its projected form, r²SCAN sees the spin density only along the direction that is being tested, so a tilt of the spins away from that direction has no exchange field.", "The finest k-mesh has 10,125 points. The directions' energies are summed on it by tetrahedra, which have no smearing but converge more slowly with the k-mesh. The density, the spin and orbital moments and the elements' shares have a Gaussian smearing of 0.1 eV. The PAW data and the cutoff, of 627 eV, are the defaults of the DFT code."]}, "run_times": {"this_property": ["r²SCAN single point (8 atoms, 375 k-points, spin-polarised): 17 s on 8 vCPUs (Intel Xeon).", "NumPy and SciPy, dipolar sum over the spin density: 2 s on 8 vCPUs (Intel Xeon).", "r²SCAN single point with force-theorem magnetic anisotropy, continued from the converged state, 2 runs (8 atoms, 375 k-points, spin-polarised): 3.0 min (3,000-point k-mesh for the non-self-consistent bands) and 8.6 min (10,125-point k-mesh for the non-self-consistent bands) on 8 vCPUs (Intel Xeon).", "Together these used 95 vCPU-minutes."]}}